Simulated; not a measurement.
{"material": "amorphous Si₇₈C₂₂ at 2.515 g/cm³", "family": "covalent amorphous films", "design": {"base": "Si", "second": "C", "second_percent": 22, "third": null, "third_percent": 0, "fourth": null, "fourth_percent": 0, "packing": 104}, "nominal_atomic_percent": {"C": 22.0, "Si": 78.0}, "method": "One cell of this glass, which learned potentials quenched from the melt and DFT then relaxed. One cell's values scatter about the glass's. Springs hindered gas molecules from forming while it was hot, and where there is Si they also hinder any O from bonding to C or H. The density is an input. So fast a quench leaves far more dangling bonds than a real film has, and the composition may really crystallise or unmix. VASP then calculated the cells in r²SCAN+rVV10 at one k-point, without spin. A learned potential proposes how the ions follow a strain or a field, and directions in which it slides are pinned. That can leave one cell's modulus a fifth too high. The moduli are Voigt's averages, an upper bound. Neighbours are counted within 0.4 Å of the sum of their covalent radii but not across four-membered rings, and their means are over the atoms other than hydrogen. The mean bond length averages each kind of bond's median, and leaves out bonds to hydrogen. The formation energy is from the elements' crystals and molecules, with no correction. The electrons' responses are plain r²SCAN's. The spectrum is of independent electrons on a finer mesh, with the empty bands raised by HSE06's shift. The index is at 633 nm, from ε∞ in a finite field, with that spectrum's dispersion.", "check_against_measurements": {"summary": "Against measurements on deposited films, at their measured densities, this method's mean error, and its root-mean-square error in a change, were: Young's modulus 15% high and 31% (9 cases, and 4 with no value); index 31% high and 76% (10 cases, and 7 with no value); dielectric constant κ 4% low and 23% (13 cases, and 1 with no value). Over amorphous materials of all sorts, they were 1% high and 2% for 50 bond lengths, and 1% high and 13% for 53 coordination numbers. The index did no better than predicting no change. No formation energy or thermal conductivity was compared.", "properties": {"Young's modulus": {"bar": "missed, with an error in a change of 31%, against a bar of 22% and 143% for predicting no change", "least_change_taken_as_resolved": "37%"}, "dielectric constant κ": {"bar": "missed, with an error in a change of 23%, against a bar of 15% and 40% for predicting no change", "least_change_taken_as_resolved": "27%"}, "mean bond length": {"bar": "missed, with an error in a change of 2.7% among films, against a bar of 2% and 22% for predicting no change", "least_change_taken_as_resolved": "4%"}, "mean coordination number": {"bar": "missed, with an error in a change of 13% (15% among films), against a bar of 10% and 69% for predicting no change", "least_change_taken_as_resolved": "17%"}}, "failed": {"refractive index": "an error in a change of 76%, against a bar of 3.5% and 18% for predicting no change"}}, "atoms_in_the_cell": {"C": 22, "Si": 78}, "density_g_per_cm3": 2.515, "youngs_modulus_gpa": 151.969, "mean_coordination": 3.94, "mean_bond_length_angstrom": 2.171, "formation_energy_ev_per_atom": 0.209, "pressure_gpa": -2.983, "bulk_modulus_gpa": 86.623, "shear_modulus_gpa": 62.922, "failures": [], "structure_from_the_learned_potential": {"cubic_cell_side_angstrom": 11.747, "positions_angstrom": {"C": [[11.102, 10.416, 5.632], [9.771, 0.426, 0.727], [7.381, 7.129, 7.92], [10.823, 10.979, 9.845], [4.8, 11.3, 3.076], [7.004, 10.564, 0.885], [9.424, 1.237, 4.778], [8.868, 11.239, 7.405], [6.654, 2.74, 5.517], [6.519, 1.176, 8.269], [8.025, 9.405, 9.77], [9.679, 9.053, 0.459], [6.85, 11.477, 5.253], [5.972, 9.906, 7.619], [8.916, 10.512, 3.175], [8.506, 8.783, 5.69], [0.664, 9.942, 0.526], [9.437, 6.588, 10.237], [7.239, 1.406, 2.574], [6.422, 8.788, 3.552], [10.396, 8.556, 8.025], [11.688, 11.562, 3.016]], "Si": [[4.204, 3.011, 3.193], [0.245, 5.414, 8.051], [9.642, 8.946, 2.346], [8.108, 3.117, 2.249], [6.705, 7.307, 0.453], [11.221, 7.31, 6.825], [5.004, 11.623, 4.949], [1.624, 1.794, 10.675], [3.136, 6.252, 1.456], [7.01, 11.393, 7.144], [0.742, 11.622, 6.224], [10.271, 11.346, 4.189], [6.478, 4.636, 5.162], [7.675, 9.903, 4.421], [9.437, 1.191, 6.662], [4.811, 3.68, 11.263], [5.353, 8.177, 5.067], [2.528, 6.379, 3.782], [10.582, 5.08, 3.797], [9.965, 2.682, 3.595], [1.165, 3.638, 6.744], [4.941, 4.747, 1.705], [1.983, 10.007, 7.392], [6.156, 9.733, 9.47], [9.405, 6.94, 5.388], [3.002, 10.834, 2.906], [3.59, 3.158, 7.247], [2.754, 7.209, 10.861], [0.696, 9.02, 5.674], [5.348, 1.191, 2.287], [3.285, 0.21, 10.422], [11.346, 1.098, 9.69], [4.425, 6.044, 5.197], [8.832, 7.865, 8.991], [10.898, 5.485, 1.371], [7.505, 7.474, 2.66], [7.487, 2.376, 7.187], [6.928, 8.458, 6.732], [7.933, 9.186, 11.645], [11.586, 1.722, 7.4], [7.65, 0.974, 9.884], [5.843, 6.429, 8.814], [1.078, 2.438, 1.124], [10.205, 4.941, 9.629], [9.54, 1.785, 11.09], [1.946, 8.747, 3.718], [8.245, 11.664, 1.804], [4.714, 1.584, 8.834], [5.004, 7.939, 10.568], [6.964, 5.12, 2.927], [4.066, 5.537, 7.478], [7.918, 5.726, 6.745], [0.246, 9.725, 2.374], [9.42, 3.94, 0.325], [4.763, 1.398, 0.015], [9.017, 10.956, 9.244], [2.315, 5.817, 9.032], [10.694, 10.61, 11.706], [8.067, 5.689, 11.237], [2.47, 10.532, 0.559], [11.024, 1.225, 1.945], [7.549, 1.328, 4.477], [3.947, 8.713, 1.025], [8.301, 4.12, 8.393], [1.053, 4.545, 4.442], [6.22, 11.455, 11.152], [2.501, 3.996, 10.487], [4.808, 2.283, 5.36], [5.693, 9.872, 2.185], [10.465, 7.391, 11.632], [0.022, 9.505, 9.039], [4.351, 9.906, 6.526], [1.935, 2.617, 3.276], [0.755, 8.454, 11.063], [6.549, 4.556, 9.911], [1.315, 4.748, 0.682], [9.735, 9.76, 6.699], [1.429, 0.443, 4.008]]}}, "structure_relaxed_by_dft": {"cubic_cell_side_angstrom": 11.747, "positions_angstrom": {"C": [[11.11, 10.404, 5.626], [9.746, 0.421, 0.713], [7.391, 7.123, 7.915], [10.826, 10.986, 9.839], [4.795, 11.339, 3.106], [6.978, 10.541, 0.891], [9.436, 1.227, 4.767], [8.878, 11.241, 7.412], [6.658, 2.756, 5.518], [6.522, 1.215, 8.292], [8.031, 9.417, 9.768], [9.69, 9.058, 0.452], [6.849, 11.49, 5.269], [5.969, 9.922, 7.635], [8.905, 10.508, 3.172], [8.509, 8.788, 5.694], [0.655, 9.946, 0.528], [9.452, 6.581, 10.237], [7.233, 1.408, 2.58], [6.409, 8.794, 3.566], [10.409, 8.56, 8.021], [11.673, 11.545, 3.011]], "Si": [[4.209, 3.029, 3.187], [0.31, 5.47, 8.041], [9.623, 8.939, 2.344], [8.1, 3.122, 2.276], [6.699, 7.317, 0.412], [11.25, 7.325, 6.805], [4.996, 11.642, 4.974], [1.616, 1.765, 10.654], [3.091, 6.168, 1.453], [7.01, 11.415, 7.159], [0.723, 11.639, 6.24], [10.264, 11.332, 4.188], [6.467, 4.654, 5.161], [7.671, 9.916, 4.431], [9.425, 1.19, 6.657], [4.83, 3.593, 11.153], [5.339, 8.189, 5.075], [2.558, 6.326, 3.78], [10.629, 5.057, 3.77], [9.967, 2.67, 3.598], [1.167, 3.643, 6.753], [4.926, 4.707, 1.641], [1.975, 10.026, 7.398], [6.151, 9.754, 9.496], [9.429, 6.923, 5.388], [3.004, 10.917, 2.862], [3.588, 3.161, 7.207], [2.806, 7.22, 10.943], [0.738, 9.018, 5.662], [5.352, 1.207, 2.31], [3.307, 0.22, 10.426], [11.341, 1.117, 9.669], [4.447, 6.038, 5.206], [8.844, 7.865, 8.99], [10.889, 5.443, 1.33], [7.472, 7.48, 2.638], [7.498, 2.398, 7.186], [6.914, 8.462, 6.744], [7.947, 9.187, 11.637], [11.565, 1.743, 7.395], [7.634, 0.981, 9.908], [5.85, 6.407, 8.787], [1.058, 2.382, 1.083], [10.273, 4.96, 9.584], [9.537, 1.801, 11.074], [1.968, 8.729, 3.674], [8.226, 11.652, 1.805], [4.698, 1.658, 8.835], [5.058, 7.882, 10.495], [6.905, 5.118, 2.912], [4.071, 5.541, 7.47], [7.928, 5.731, 6.727], [0.223, 9.699, 2.378], [9.342, 3.923, 0.358], [4.725, 1.367, 0.082], [9.016, 10.967, 9.25], [2.366, 5.832, 9.063], [10.699, 10.621, 11.698], [8.064, 5.678, 11.22], [2.46, 10.563, 0.556], [11.011, 1.208, 1.928], [7.558, 1.331, 4.487], [3.762, 8.727, 1.371], [8.367, 4.131, 8.373], [1.082, 4.52, 4.462], [6.214, 11.48, 11.18], [2.511, 3.973, 10.477], [4.798, 2.304, 5.351], [5.665, 9.885, 2.208], [10.489, 7.385, 11.63], [0.029, 9.503, 9.036], [4.351, 9.918, 6.529], [1.938, 2.605, 3.237], [0.771, 8.446, 11.052], [6.596, 4.547, 9.866], [1.305, 4.691, 0.713], [9.747, 9.76, 6.699], [1.409, 0.44, 4.018]]}}, "run_times": ["melt and quenches on learned NEPs in LAMMPS, and an anneal on PET-MAD-S 1.6, 6 runs (100 atoms): 2,219 to 3,463 s each on 4 vCPUs (AMD EPYC, Intel Xeon).", "r²SCAN+rVV10 relaxation in VASP, 6 runs (100 atoms): 310 to 1,520 s each on 16 vCPUs (AMD EPYC, Intel Xeon).", "r²SCAN response to a field in VASP, 3 runs (100 atoms): 1,692 to 3,206 s each on 16 vCPUs (AMD EPYC, Intel Xeon).", "r²SCAN+rVV10 force constants in VASP, 3 runs (100 atoms): 451 to 570 s each on 16 vCPUs (AMD EPYC, Intel Xeon).", "r²SCAN+rVV10 elastic constants in VASP, 6 runs (100 atoms): 577 to 950 s each on 16 vCPUs (AMD EPYC, Intel Xeon).", "HSE06 levels in VASP, 4 runs (100 atoms): 81 to 150 s each on 16 vCPUs (AMD EPYC, Intel Xeon).", "r²SCAN optical spectrum in VASP, 4 runs (100 atoms): 254 to 806 s each on 16 vCPUs (AMD EPYC).", "r²SCAN response to a field in VASP, with no result: 35 s on 16 vCPUs (Intel Xeon)."]}